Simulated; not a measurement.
{"formula": "ZrTe3O8", "space_group": "Ia-3", "property": "the electronic and static permittivities, Born charges and optical vibrations at Γ", "method": {"name": "the dielectric response, starting from the crystal as relaxed in PBEsol", "program": "our DFT code", "run_in": "PBEsol", "as_run": ["Our DFT code calculated the response to a field and the vibrations at Γ by perturbation theory in PBEsol, for the relaxed crystal."], "by_quantity": ["birefringence: PBEsol, of the electrons alone, at long wavelengths; in size", "refractive index: PBEsol, of the electrons alone, at long wavelengths"], "in_general": "Perturbation theory gives the electronic permittivity and, except in most magnets, the Born charges. Where it can't take the ground state's functional, another stands in. Harmonic vibrations give the ions' part. Against measurements, r²SCAN's electronic permittivity was typically 5% off (HSE06's 2%), at worst 31% high or 66% low, and the top frequency 3%. Across 120 crystals, r²SCAN's static permittivity was typically 4% off below 20, and 21% above. Our DFT code gives the electrons' response and force constants. A repeat uses VASP. Our own scripts take slopes where runs give only forces or Berry phases, impose symmetry and sum rules, find the modes, and apply Gonze and Lee's formulas."}, "notes": ["Our DFT code calculated the response to a field and the vibrations at Γ by perturbation theory in PBEsol, for the relaxed crystal."], "caution": "Some of these results are doubtful; see the notes after them.", "structure": {"cell": {"a": 11.269}, "sites": [["Zr", "8a", 0, 0, 0], ["Te", "24d", 0.2087, 0, 0.25], ["O", "16c", 0.1681, 0.1681, 0.1681], ["O", "48e", 0.0661, 0.137, 0.604]], "relaxed_in": "PBEsol", "starting_structure": "a measured one from the Crystallography Open Database"}, "values": {"electronic_permittivity": 4.94, "static_permittivity": null, "refractive_index": 2.222, "birefringence": 0, "lowest_optical_vibration_at_Γ_in_cm⁻¹": -27, "highest_vibration_at_Γ_without_the_longitudinal_shift_in_cm⁻¹": 842, "highest_vibration_at_Γ_with_the_longitudinal_shift_in_cm⁻¹": 842}, "notes_on_the_results": {"notes": ["Electronic permittivity ε∞, with the ions held: 4.94. Well below the gap and above the vibrations, the mean gives a refractive index of 2.222.", "Born charges in e, as means over directions: Zr +6.22, Te +4.37 (principal values +2.92, +3.72 and +6.48), O1 −2.54 (principal values −3.34, −3.34 and −0.95), O2 −2.38 (principal values −4.19, −1.89 and −1.05).", "The static permittivity is too unsure to count as a result. A vibration at Γ is imaginary, at 27i cm⁻¹, so in PBEsol the crystal would distort, unless zero-point motion or heat holds it. The ions' response holds only at a minimum. Moving the atoms along the vibration at 27i cm⁻¹ would lower the space group to R-3 or C2/c, or further, depending on how its components are combined. From the electrons and the real vibrations alone, the static permittivity would be 23.9.", "Optical vibrations at Γ, without the longitudinal shift, run from 27i to 842 cm⁻¹, and number 141. Other imaginary ones lie at 16i cm⁻¹. The lowest one's kinetic energy is 95% Te, and the highest one's 95% O. With the field that a long polar wave brings, the polar vibrations reach 784 cm⁻¹ at most, so the highest frequency is still the 842 of one that isn't polar."], "on_the_method": {"caveats": ["The static permittivity is too unsure to count as a result. A vibration at Γ is imaginary, at 27i cm⁻¹, so in PBEsol the crystal would distort, unless zero-point motion or heat holds it.", "Other imaginary ones lie at 16i cm⁻¹."]}}, "run_times": {"this_calculation": ["Our DFT code, PBEsol DFPT Γ-point phonons, permittivity and Born charges with their ground state (48 atoms, 3×3×3 k-mesh, 3×3×3 k-mesh for the density and further k-points of its own for the field's response): 1.9 min on 16 vCPUs (AMD EPYC)."]}}